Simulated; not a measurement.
{"formula": "Y8CSe3S3", "space_group": "R-3m", "property": "band gap", "method": {"name": "HSE06, without phonons or spin–orbit coupling", "program": "dft", "known_error": "In our tests HSE06 closed several narrow gaps, of up to 0.3 eV, and an optical one of 0.75 eV. A zero can also be false where the real crystal has a lower symmetry."}, "notes": ["The calculation keeps the crystal's symmetry, so it could miss a gap that needs orbitals or charges to order, or atoms to pair."], "values": {"band_gap_eV": 0.0}, "structure": {"cell": {"a": 7.841, "c": 19.666}, "sites": [["Y", "6c", 0, 0, 0.2577], ["Y", "18h", 0.1538, 0.8462, 0.0719], ["C", "3a", 0, 0, 0], ["Se", "9d", 0.5, 0, 0.5], ["S", "9e", 0.5, 0, 0]], "relaxed_in": "r²SCAN", "starting_structure": "a calculated one from the Alexandria database"}, "ground_state": {"method": "r²SCAN", "program": "dft", "energy_above_hull_meV_per_atom": 28, "band_gap_eV": 0.0, "magnetic_order": "none"}, "run_times": {"this_property": ["HSE06 single point with band energies (15 atoms, 50 k-points, bands at 10 k-points): 49 s on 16 vCPUs (AMD EPYC)."]}}